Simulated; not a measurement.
{"material": "amorphous SiO₂/largely crystalline HfO₂ with an oxide layer of 75% Sn and 25% Nd", "family": "dipole layers between amorphous silica and largely crystalline hafnia", "design": {"dopant": "Sn", "codopant": "Nd", "share": 25}, "added_cations_1e14_per_cm2": {"Nd": 1.81, "Sn": 5.44}, "method": "Learned potentials made this structure. NEP89 quenched the two films, and PET-MAD relaxed them, and then, with every mass set to 25 u, melted the middle of the stack at 5000 K, held it at 3200 K for 4.5 ps, cooled it to 1400 K in 9 ps and then to 100 K, and relaxed it. r²SCAN in our DFT code at 500 eV (PAW, Γ point, dipole correction) then relaxed it for up to 12 steps, towards 0.12 eV/Å. Atoms tagged 0 stayed where the potentials put them, and those tagged 2 moved as one body. The undoped stacks' and crystalline oxides' values were calculated beforehand in our DFT code, with the same PAW files. A threshold shift is the vacuum step of a blank, which is the same stack with a layer of HfO₂, less this stack's. The learned potential is poor for open 4f shells, so it melted La in place of Nd, and only the DFT relaxation tells the two apart. There Nd is trivalent, with its 4f electrons held in the core, so their levels are left out of the gap.", "check_against_measurements": "This method missed its check: for six elements, differences between mean shifts were 0.32 V off, where 0.25 was allowed and predicting no change gives 0.44. That supports a large change's direction, and not its size. The other quantities are unchecked. No measured shift was compared for Nd. No measured shift was compared for Sn.", "limits": "There is no silicon channel, gate metal or fixed charge, and the layer was put at the interface by hand. The potentials have no explicit long-range electrostatics. PET-MAD's energies favour large dipoles more than r²SCAN's do, so it probably exaggerates differences between layers. The slab's free faces can set its gap. The melt's height is fixed by an assumed volume for each oxide, which the added thickness mostly repeats.", "note": "This is one small glass. Its step scatters from glass to glass by 0.6 to 1.2 V, depending on the layer, so only the mean of many is a prediction. A state's shares are as our DFT code divides it among the atoms, and another division would give other shares.", "caution": "Some of these results are doubtful; see the notes after them.", "zero_of_the_shifts": "The blank only adds HfO₂ to HfO₂, which should shift nothing, yet its vacuum step lies 0.26 ± 0.05 V from that of the stack with no layer, for an unknown cause. So the zero of these shifts is unsure by about that much, and those from the blank were mostly more negative than the measured ones. This layer's mean shift is negative from the blank and positive from the stack with no layer, so the calculation doesn't show which way it moves a threshold.", "threshold_shift_of_all_cells_V": {"mean": -0.174, "standard_error": 0.07, "cells": 122, "mean_from_the_stack_with_no_layer": 0.072}, "r2SCAN": {"vacuum_step_hafnia_less_silica_eV": -1.666, "slab_gap_eV": 2.861, "highest_filled_state_shares": {"Si": 0.01, "O": 0.96, "Hf": 0.01, "Nd": 0.0, "Sn": 0.01}, "lowest_empty_state_shares": {"Si": 0.0, "O": 0.52, "Hf": 0.17, "Nd": 0.0, "Sn": 0.31}, "threshold_shift_V": -0.167, "largest_force_left_eV_per_angstrom": 0.104, "dopants": {"Nd": {"effective_coordination_number": 3.96, "oxygen_bond_angstrom": 2.289, "share_of_its_oxygens_on_Si": 0.67, "share_of_its_oxygens_on_Hf": 0.44}, "Sn": {"effective_coordination_number": 4.98, "oxygen_bond_angstrom": 2.034, "share_of_its_oxygens_on_Si": 0.25, "share_of_its_oxygens_on_Hf": 0.75}}, "Si_O_Si_bridges": 41, "oxygens_on_one_Si": 14, "O_O_bonds": 0}, "structure_from_the_learned_potentials": {"cell_angstrom": [10.5, 10.5, 30.0], "elements": "Si O O O O Si O Si O O O O O O O O Si O O O O Si Si O Si Si Si Si O O O O O O O O O Si O O O Si Si O O O Si O Si Si Si Si O O Si O O O O O O O Si Si O O Si Si O Si O O Hf O O O Hf O O Hf O Hf Hf Hf O O O Hf Hf Hf O O O O O O O O O O O Hf O Hf Hf O O O Hf Hf O Hf O Hf O O O O O Hf Hf O O O O O Hf O O O O Hf Hf O Hf O O O O O O O Hf Hf O O O Nd Sn Sn Sn O Sn O O Sn O O Nd O O O O O Sn O O", "tags": "11111001100110100000000001110111011111111100100110011011011010110000000121211111112121121212121212212222112111111121222221222111221221112222122211111111111111111111111", "positions_angstrom": [[0.119, 9.24, 11.029], [6.066, 3.883, 11.678], [9.132, 8.464, 14.819], [0.694, 7.785, 10.712], [4.049, 0.066, 10.627], [8.188, 0.898, 7.105], [1.486, 5.811, 5.456], [5.778, 1.726, 14.692], [2.725, 6.837, 12.09], [5.612, 6.841, 7.453], [10.018, 4.666, 8.716], [8.034, 3.11, 10.1], [0.408, 5.66, 12.264], [2.063, 1.444, 8.076], [9.118, 9.215, 10.415], [3.98, 1.221, 6.128], [5.26, 0.381, 6.698], [0.76, 6.857, 7.772], [5.217, 0.581, 8.299], [10.128, 4.132, 6.209], [8.543, 2.496, 7.432], [6.962, 6.324, 8.251], [1.515, 7.2, 6.366], [6.756, 0.891, 6.293], [4.861, 9.972, 9.407], [1.393, 6.469, 11.299], [9.256, 2.212, 10.721], [7.924, 0.421, 13.031], [9.312, 0.175, 6.131], [4.266, 1.076, 14.807], [8.416, 5.098, 11.682], [4.614, 5.442, 13.161], [3.102, 7.544, 6.579], [0.274, 9.618, 12.587], [3.728, 2.93, 12.438], [6.46, 1.061, 13.356], [6.324, 9.42, 10.014], [2.874, 1.045, 15.771], [1.244, 10.327, 10.38], [10.259, 1.649, 9.549], [6.685, 5.455, 9.628], [4.95, 3.888, 12.867], [1.259, 4.335, 6.17], [4.125, 8.691, 8.714], [1.699, 5.578, 9.991], [7.865, 5.227, 7.386], [2.407, 1.551, 6.446], [7.644, 6.653, 13.869], [9.756, 4.552, 12.431], [0.943, 5.465, 8.593], [9.067, 4.085, 7.465], [7.814, 9.164, 9.427], [7.339, 9.745, 20.992], [0.387, 9.993, 7.995], [7.642, 8.256, 14.124], [10.175, 3.146, 11.696], [1.448, 0.438, 5.75], [8.571, 1.07, 11.679], [1.849, 0.566, 14.54], [7.754, 7.709, 8.684], [9.624, 4.316, 14.022], [8.077, 10.421, 8.45], [7.266, 4.42, 10.756], [3.41, 6.455, 13.516], [0.643, 8.482, 5.813], [5.111, 9.277, 6.374], [0.287, 9.986, 6.372], [4.492, 8.036, 7.257], [2.027, 2.975, 5.712], [0.948, 0.635, 8.997], [1.867, 4.512, 7.673], [1.124, 8.486, 15.683], [8.235, 9.82, 23.005], [9.859, 4.725, 18.889], [4.354, 9.814, 24.491], [7.291, 6.283, 20.943], [1.265, 1.012, 20.646], [7.898, 9.38, 17.186], [3.822, 7.912, 14.179], [3.526, 2.962, 19.11], [4.679, 3.094, 17.528], [3.439, 9.748, 18.831], [0.4, 1.059, 24.102], [9.762, 8.202, 16.801], [7.12, 1.072, 22.722], [7.746, 2.908, 20.881], [4.692, 5.045, 19.523], [5.651, 1.066, 24.116], [8.598, 6.355, 19.186], [2.992, 6.304, 23.011], [5.408, 6.18, 16.695], [1.545, 9.806, 24.53], [2.231, 6.248, 20.82], [4.354, 6.308, 24.493], [2.439, 2.918, 20.991], [1.546, 6.304, 24.53], [2.011, 8.22, 18.936], [6.799, 6.32, 24.544], [1.549, 2.805, 24.529], [7.548, 4.153, 16.007], [4.404, 4.564, 22.528], [0.402, 8.057, 24.107], [4.4, 1.062, 22.53], [0.401, 4.557, 24.105], [0.825, 4.587, 20.489], [2.382, 2.474, 16.273], [4.357, 2.816, 24.485], [2.451, 5.836, 14.659], [6.051, 4.448, 17.17], [0.706, 8.148, 20.46], [5.56, 3.299, 14.294], [3.27, 6.453, 19.067], [10.164, 6.341, 20.677], [6.54, 1.028, 20.349], [9.647, 1.071, 22.518], [5.221, 10.412, 19.45], [9.651, 8.065, 22.523], [4.404, 8.056, 22.533], [9.604, 9.82, 24.476], [5.651, 4.566, 24.118], [8.237, 6.32, 23.011], [6.888, 7.602, 18.922], [7.122, 8.068, 22.725], [6.8, 2.818, 24.538], [6.797, 9.818, 24.535], [10.14, 10.278, 16.546], [6.19, 4.382, 20.69], [0.031, 9.994, 20.431], [1.873, 1.057, 22.714], [9.606, 6.315, 24.484], [5.202, 2.628, 20.339], [8.235, 2.821, 23.007], [2.99, 9.808, 23.012], [4.362, 7.925, 19.933], [0.159, 9.972, 14.568], [9.864, 7.885, 18.802], [9.649, 4.568, 22.522], [1.878, 8.055, 22.721], [7.122, 4.573, 22.727], [1.874, 4.556, 22.716], [2.615, 9.875, 20.917], [9.608, 2.816, 24.478], [5.653, 8.064, 24.12], [2.99, 2.808, 23.008], [4.34, 8.382, 17.384], [3.014, 10.382, 16.87], [7.676, 9.306, 12.867], [3.106, 0.823, 12.414], [8.371, 0.79, 16.7], [8.608, 5.573, 15.225], [2.958, 7.75, 15.956], [2.529, 1.179, 19.062], [6.349, 7.988, 16.979], [8.923, 0.664, 14.321], [0.009, 2.622, 20.201], [8.907, 2.944, 18.979], [8.11, 6.771, 17.007], [7.256, 4.491, 18.883], [1.317, 4.474, 16.25], [10.283, 6.216, 16.106], [6.417, 8.641, 15.094], [6.632, 1.48, 16.016], [9.487, 2.412, 17.163], [2.097, 4.436, 18.884], [6.149, 8.172, 20.661], [7.682, 1.331, 18.759], [2.545, 6.277, 17.217]]}, "structure_after_r2SCAN": {"cell_angstrom": [10.5, 10.5, 30.0], "elements": "Si O O O O Si O Si O O O O O O O O Si O O O O Si Si O Si Si Si Si O O O O O O O O O Si O O O Si Si O O O Si O Si Si Si Si O O Si O O O O O O O Si Si O O Si Si O Si O O Hf O O O Hf O O Hf O Hf Hf Hf O O O Hf Hf Hf O O O O O O O O O O O Hf O Hf Hf O O O Hf Hf O Hf O Hf O O O O O Hf Hf O O O O O Hf O O O O Hf Hf O Hf O O O O O O O Hf Hf O O O Nd Sn Sn Sn O Sn O O Sn O O Nd O O O O O Sn O O", "tags": "11111001100110100000000001110111011111111100100110011011011010110000000121211111112121121212121212212222112111111121222221222111221221112222122211111111111111111111111", "positions_angstrom": [[0.082, 9.252, 11.003], [6.254, 4.05, 11.83], [9.042, 8.654, 14.738], [0.658, 7.796, 10.687], [4.043, 0.095, 10.614], [8.188, 0.898, 7.105], [1.486, 5.811, 5.456], [5.679, 1.928, 14.605], [2.822, 6.973, 11.917], [5.612, 6.841, 7.453], [10.018, 4.666, 8.716], [8.092, 3.233, 10.106], [0.579, 5.694, 12.289], [2.063, 1.444, 8.076], [9.088, 9.235, 10.402], [3.98, 1.221, 6.128], [5.26, 0.381, 6.698], [0.76, 6.857, 7.772], [5.217, 0.581, 8.299], [10.128, 4.132, 6.209], [8.543, 2.496, 7.432], [6.962, 6.324, 8.251], [1.515, 7.2, 6.366], [6.756, 0.891, 6.293], [4.861, 9.972, 9.407], [1.452, 6.528, 11.24], [9.299, 2.315, 10.715], [7.852, 0.609, 12.97], [9.312, 0.175, 6.131], [4.171, 1.279, 14.609], [8.567, 5.259, 11.632], [4.714, 5.702, 13.115], [3.102, 7.544, 6.579], [0.143, 9.638, 12.55], [3.814, 3.199, 12.345], [6.411, 1.334, 13.275], [6.311, 9.416, 10.01], [2.729, 1.308, 15.507], [1.231, 10.334, 10.384], [10.296, 1.702, 9.564], [6.698, 5.506, 9.654], [5.005, 4.139, 12.854], [1.259, 4.335, 6.17], [4.125, 8.691, 8.714], [1.725, 5.585, 9.971], [7.865, 5.227, 7.386], [2.407, 1.551, 6.446], [7.601, 6.834, 13.762], [9.852, 4.667, 12.44], [0.943, 5.465, 8.593], [9.067, 4.085, 7.465], [7.795, 9.165, 9.415], [7.012, 10.03, 20.816], [0.387, 9.993, 7.995], [7.578, 8.442, 14.001], [10.206, 3.22, 11.742], [1.448, 0.438, 5.75], [8.557, 1.192, 11.633], [1.802, 0.702, 14.257], [7.754, 7.709, 8.684], [9.676, 4.538, 14.044], [8.077, 10.421, 8.45], [7.371, 4.55, 10.783], [3.477, 6.705, 13.368], [0.643, 8.482, 5.813], [5.111, 9.277, 6.374], [0.287, 9.986, 6.372], [4.492, 8.036, 7.257], [2.027, 2.975, 5.712], [0.948, 0.635, 8.997], [1.867, 4.512, 7.673], [1.073, 8.699, 15.557], [7.563, 10.108, 22.861], [9.395, 4.991, 18.805], [3.682, 10.102, 24.347], [6.878, 6.565, 20.754], [0.845, 1.31, 20.427], [7.75, 9.616, 17.025], [3.794, 8.174, 14.018], [3.169, 3.295, 19.002], [4.282, 3.43, 17.399], [3.098, 10.016, 18.611], [-0.272, 1.347, 23.958], [9.658, 8.438, 16.726], [6.448, 1.36, 22.578], [7.295, 3.188, 20.73], [4.192, 5.277, 19.479], [4.979, 1.354, 23.971], [8.271, 6.669, 19.066], [2.32, 6.593, 22.867], [5.296, 6.39, 16.413], [0.873, 10.095, 24.385], [1.806, 6.528, 20.709], [3.682, 6.596, 24.348], [1.948, 3.229, 20.823], [0.874, 6.592, 24.386], [1.65, 8.499, 18.695], [6.127, 6.608, 24.399], [0.877, 3.093, 24.384], [7.534, 4.36, 15.935], [3.732, 4.852, 22.383], [-0.27, 8.345, 23.962], [3.728, 1.35, 22.386], [-0.271, 4.845, 23.961], [0.39, 4.865, 20.337], [2.173, 2.754, 15.806], [3.685, 3.104, 24.34], [2.489, 6.089, 14.503], [5.774, 4.575, 16.724], [0.356, 8.523, 20.311], [5.444, 3.554, 14.38], [2.84, 6.687, 18.987], [9.816, 6.655, 20.552], [6.176, 1.323, 20.206], [8.975, 1.359, 22.374], [4.864, 10.543, 19.438], [8.979, 8.353, 22.378], [3.732, 8.344, 22.389], [8.932, 10.108, 24.332], [4.979, 4.855, 23.973], [7.565, 6.608, 22.867], [6.564, 7.9, 18.732], [6.45, 8.356, 22.581], [6.128, 3.106, 24.393], [6.125, 10.106, 24.39], [10.058, 10.477, 16.449], [5.801, 4.677, 20.448], [-0.425, 10.327, 20.227], [1.201, 1.345, 22.57], [8.933, 6.603, 24.34], [4.801, 2.87, 20.198], [7.563, 3.109, 22.862], [2.318, 10.096, 22.868], [3.975, 8.147, 19.754], [0.099, 10.141, 14.467], [9.522, 8.198, 18.715], [8.977, 4.856, 22.377], [1.206, 8.343, 22.577], [6.45, 4.862, 22.582], [1.202, 4.844, 22.572], [2.059, 10.066, 20.751], [8.936, 3.104, 24.334], [4.981, 8.352, 23.976], [2.318, 3.096, 22.863], [4.184, 8.728, 17.144], [2.832, 10.78, 16.723], [7.592, 9.513, 12.77], [3.132, 1.111, 12.28], [8.258, 0.982, 16.552], [8.548, 5.811, 15.174], [2.894, 7.928, 15.768], [2.243, 1.446, 18.949], [6.177, 8.231, 16.773], [8.82, 0.851, 14.283], [-0.448, 2.897, 20.074], [8.482, 3.212, 18.806], [7.964, 7.045, 16.886], [6.783, 4.701, 18.624], [1.275, 4.787, 16.004], [10.199, 6.452, 16.076], [6.317, 8.855, 14.906], [6.471, 1.712, 15.964], [9.296, 2.568, 17.132], [1.657, 4.728, 18.698], [5.757, 8.548, 20.392], [7.304, 1.58, 18.62], [2.474, 6.485, 17.048]]}, "notes_on_the_results": {"known_limit": "Where our DFT code holds a lanthanide's 4f shell in the core, it uses pslibrary's PAW files with an added f projector. That projector was set by agreement with VASP, so a repeat in VASP isn't wholly independent. "}, "run_times": ["melt and quench of 2 cells with the learned potential PET-MAD, 64 runs (167 atoms): 2,183 to 5,127 s each on 4 vCPUs (AMD EPYC, Intel Xeon).", "r²SCAN relaxation in our DFT code, 128 runs (167 atoms): 126 to 1,354 s each on 16 vCPUs (AMD EPYC, Intel Xeon).", "HSE06 single point in our DFT code, 3 runs (167 atoms): 932 to 1,155 s each on 16 vCPUs (Intel Xeon)."]}